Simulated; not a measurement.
{"formula": "RbBeF3", "space_group": "P2_12_12_1", "property": "lattice thermal conductivity", "of": {"temperature_K": 600}, "method": {"name": "the phonons' Boltzmann equation with three-phonon, four-phonon and isotope scattering, and wave-like tunnelling between branches, on forces from r²SCAN", "program": "The DFT code, phono3py 4.13 and FourPhonon 1.3, with our own scripts for the force constants", "known_error": "In our tests near 300 K, some in PBEsol, crystals that were too anharmonic for this method or had imaginary modes came out at 0.3 to 4 times the measured value."}, "notes": ["The crystal is taken as perfectly ordered, and any mixing of its elements on one kind of site, as in a solid solution, would usually lower the conductivity, and greatly if their masses differ widely.", "An element's sites are numbered in the order in which the structure lists them.", "Wavevectors q are in the reciprocal axes of the conventional cell.", "The remaining notes are on the crystal's structure and ground state.", "The gap of a halide in r²SCAN is typically 25 to 35% too narrow, by our tests."], "caution": "Some of these results are doubtful; see the notes after them.", "values": {"conductivity_W_per_m_K": null}, "structure": {"cell": {"a": 4.612, "b": 5.71, "c": 12.288}, "sites": [["Rb", "4a", 0.2285, 0.1934, 0.3577], ["Be", "4a", 0.1679, 0.7869, 0.57], ["F", "4a", 0.1705, 0.2761, 0.9593], ["F", "4a", 0.2312, 0.6016, 0.6546], ["F", "4a", 0.237, 0.0366, 0.6018]], "relaxed_in": "r²SCAN", "starting_structure": "a calculated one from the Materials Cloud three-dimensional crystals database, as copied in the data set Massive Atomic Diversity"}, "ground_state": {"method": "r²SCAN", "program": "dft", "energy_above_hull_meV_per_atom": 0, "magnetic_order": "none"}, "notes_on_the_results": {"notes": ["The conductivity isn't settled, since at 600 K the calculated widths of its phonons are on average 50.2% of their frequencies, counting none as over 100%, and we trust this perturbation theory only up to 8%. Without four-phonon scattering, whose calculated rates are unsure once they are so high, the mean width would be 23.7%. The fitted force constants give no imaginary phonon.", "The solution itself came to 0.73 W/(m K), as a mean over directions. That and the figures below may be far off, and count as no values. In our tests, crystals that were too anharmonic mostly came out at 0.4 to 0.9 times their measured conductivities, but CuI at 4 times. The force constants were fitted to the forces in 70 randomly displaced supercells, with Born charges found by perturbation theory with r²SCAN.", "By direction, the solution came to 0.81 W/(m K) along a, 0.73 along b and 0.63 along c.", "The heat capacity is 2.36 MJ/(m³ K). In displacements as large as classical thermal motion's, the cubic forces are 28% of the harmonic ones. The strongest bonds set that figure, which says little of a loosely held atom. Over all the modes, most of which carry little heat, the phonons' widths are on average 50.2% of their frequencies, and would be 23.7% without four-phonon scattering. Four-phonon collisions make 48% of the scattering of those that carry the heat.", "Half of the heat is carried by phonons below 391 cm⁻¹, and nine tenths below 645, in a spectrum that reaches 1015 and whose widest gap runs from 735 to 799. Half is carried by free paths of over 0.38 nm, in modes that hold 7.2% of the heat capacity. Half is carried by phonons that are faster than 2.2 km/s, and half by those that live longer than 0.17 ps. These medians follow whichever modes still carry the heat, so more scattering can raise them.", "By frequency, in steps of 100 cm⁻¹ from zero, the shares of the heat are 7, 5, 8, 33, 25, 11 and 7%, with 4% above 700. By branch, counted from the lowest at each wavevector, the first 6 carry 1, 1, 0, 0, 0 and 0%, and the other 54 together 96%.", "These are the 8 modes with the largest shares of the heat on this mesh of 297 wavevectors, each with its number of equivalent wavevectors, its frequency, speed and lifetime, and their joint share: branch 50 at q = (1/11, 1/9, 0), ×4, 669 cm⁻¹, 10 km/s, 0.06 ps, 0.7%; branch 2 at q = (0, 0, 1/3), ×2, 14 cm⁻¹, 1.4 km/s, 2.0 ps, 0.6%; branch 45 at q = (2/11, 1/3, 1/3), ×8, 486 cm⁻¹, 3.0 km/s, 0.22 ps, 0.5%; branch 50 at q = (1/11, 1/9, 1/3), ×8, 645 cm⁻¹, 5.6 km/s, 0.07 ps, 0.5%; branch 44 at q = (2/11, 1/9, 1/3), ×8, 407 cm⁻¹, 2.3 km/s, 0.38 ps, 0.5%; branch 44 at q = (2/11, 2/9, 1/3), ×8, 407 cm⁻¹, 2.2 km/s, 0.37 ps, 0.5%; branch 44 at q = (2/11, 1/3, 1/3), ×8, 406 cm⁻¹, 2.2 km/s, 0.37 ps, 0.5%; branch 41 at q = (2/11, 1/3, 1/3), ×8, 404 cm⁻¹, 2.5 km/s, 0.26 ps, 0.5%. The modes nearest Γ also stand for the longer waves that the mesh misses, so their shares, and those of the lowest frequencies, depend on the mesh. The four-phonon rates are sampled at random, so the lifetime and share of a mode that is scattered mostly that way can be far off.", "It would be 38% higher without four-phonon scattering, the same with one isotope of each element, and 1% lower by relaxation times, which treat every collision as resisting the flow. Tunnelling between modes gives 81% of it, or 0.59 W/(m K), which is left out of the shares of the heat above. In grains of 100 nm, whose walls scatter every phonon, it is 0.72 W/(m K), or 99% as much. That includes 0.59 W/(m K) of tunnelling, which was calculated again with the walls' scattering added to the modes' widths. Of the heat in those grains, tunnelling aside, half is carried below 391 cm⁻¹ and nine tenths below 645, and the lowest three branches carry 3%. With tunnelling, the conductivity within such a grain is 0.81 W/(m K) along a, 0.73 along b and 0.63 along c. Tunnelling isn't calculated again for the mean values without four-phonon scattering and with one isotope of each element, but is held at 0.59 W/(m K).", "By the fitted force constants, the lowest optical mode at Γ is 20 cm⁻¹, with 51% of its kinetic energy on Rb and 44% on F (22% on F3 and 14% on F2); and the lowest mode of the waves that double the cell, at q = (0, 0, 1/2), is 19 cm⁻¹, moving the atoms mostly along b, with 54% of its kinetic energy on Rb and 40% on F (15% on F2 and 15% on F3). Under 40 cm⁻¹ the fit can be off by tens of cm⁻¹, and can hide a weak instability. A mode can be low because its atoms are heavy, so these shares needn't show which atom is held most loosely.", "At 600 K its phonons are strongly damped. Heat then also shifts their frequencies, which is left out, and can change the value by a third or more. The widths and the four-phonon share may be too high, and the conductivity too low, since the crystal has stiff bonds, with phonons up to 1015 cm⁻¹, and where such bonds swing, as in a molecular ion, this method can overstate four-phonon scattering.", "In its harmonic spectrum, by frozen waves, a mode at Γ or on the zone's boundary is too soft, beside the calculation's noise, to be sure of its frequency or that it's real."]}, "run_times": {"this_property": ["Drawing of randomly displaced supercells: 2 s on 4 vCPUs (AMD EPYC).", "r²SCAN single point, 52 runs: from 7 s (100 atoms, 2 k-points) to 15 s (100 atoms, 3 k-points) on 16 vCPUs (AMD EPYC), summing to 8.9 min.", "r²SCAN single point, 22 runs: from 11 s (60 atoms, 3 k-points) to 23 s (80 atoms, 2 k-points) on 4 vCPUs (AMD EPYC), summing to 6.3 min.", "r²SCAN DFPT permittivity and Born charges with their ground state (20 atoms, 36 k-points, further k-points of its own for the field's response): 12 s on 16 vCPUs (AMD EPYC).", "phono3py and FourPhonon, phonon Boltzmann transport with three-phonon scattering and randomly sampled four-phonon processes, after a fit of force constants to given forces (20 atoms, 297 three-phonon q-points): 5.5 min on 16 vCPUs (AMD EPYC).", "Together these used 4.3 vCPU-hours."]}}